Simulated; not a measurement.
{"formula": "K5NpO6", "space_group": "C2/m", "property": "spin–orbit splittings at the band edges", "method": {"name": "r²SCAN with spin–orbit coupling", "program": "dft", "known_error": "In our tests on 11 semiconductors with no atom heavier than tellurium, r²SCAN's split-off energies were typically 5% under the measured ones (in Carrier and Wei, arXiv:cond-mat/0403409), while its gaps are usually too narrow, and its spin splittings have had only one test against measurement (Sakano et al., arXiv:1205.3005)."}, "notes": ["The bands, and so the gap, were made self-consistent with spin–orbit coupling, with no atom moved.", "The crystal has an inversion, which with time reversal keeps every level twofold, so no band's spins are split.", "Coordinates of k are in the reciprocal axes of the conventional cell.", "The remaining notes are on the crystal's structure and ground state.", "Where empty 5f levels set the gap, that in r²SCAN can be far narrower than a hybrid functional's, and we haven't tested it against measurement.", "With spin–orbit coupling a gap in r²SCAN is usually too narrow, so it needn't be nearer the real one than the gap without."], "structure": {"cell": {"a": 6.505, "b": 11.114, "c": 6.352, "beta": 110.52}, "sites": [["K", "2a", 0, 0, 0], ["K", "4g", 0, 0.3294, 0], ["K", "4h", 0, 0.1659, 0.5], ["Np", "2d", 0, 0.5, 0.5], ["O", "4i", 0.3132, 0, 0.6952], ["O", "8j", 0.1953, 0.3707, 0.7014]], "relaxed_in": "r²SCAN", "starting_structure": "a calculated one from the Alexandria database"}, "values": {"r²SCAN_gap_without_the_coupling_eV": 1.61, "r²SCAN_gap_with_the_coupling_eV": 1.28, "valence_top_at": "Γ", "conduction_bottom_at": "zone-boundary point k = (0, 1, 0.5)", "valence_spin_splitting_meV": 0, "valence_spin_splitting_coefficient_α_eV_Å": 0, "conduction_spin_splitting_meV": 0, "conduction_spin_splitting_coefficient_α_eV_Å": 0}, "ground_state": {"method": "r²SCAN", "program": "dft", "energy_above_hull_meV_per_atom": 0, "magnetic_order": "none"}, "notes_on_the_results": {"notes": ["Without the coupling, the valence edge at the zone-boundary point k = (0, 0, 0.5) has three levels within 248 meV. With it, the second pair of levels there lies 168 meV lower than the first, and the third 507 meV lower. The closest fit to one threefold level has a split-off energy of 386 meV. That doesn't count as a value, since without the coupling another level lies only 7.0 meV beyond them, and may be among those pairs.", "Without the coupling, the conduction edge isn't a threefold level that lies clear of the other bands, so it gets no split-off energy."]}, "run_times": {"this_property": ["r²SCAN+SOC single point with band energies (12 atoms, 40 k-points, with a search for the band edges over many further k-points): 1.7 min on 16 vCPUs (AMD EPYC)."]}}